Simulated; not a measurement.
{"formula": "LaScMg2", "space_group": "P4/mmm", "property": "optical response and colour of a metal", "method": {"name": "r²SCAN", "program": "dft", "known_error": "In our tests on 21 metals, its reflectance near 633 nm missed the measured one by 4 percentage points in the median, but by 19 to 28 in copper, TiN and AuAl₂, and in an earlier test by 38 in VN."}, "notes": ["The spectrum is that of independent particles, without local fields or spin–orbit coupling. The free electrons' damping isn't calculated, but taken as 0.1 eV. The transitions between bands are smeared by 0.1 eV, and their lifetimes, which would smooth peaks and dips, are left out.", "A reflectance is a flat surface's at normal incidence, and the colour is that of its mirror reflection in daylight. They and ε are means over polarisations. The film is free-standing and has that mean ε, and the sunlight is AM1.5G. The sphere is far smaller than the wavelength, and a value for a range is a mean over photon energy.", "These are the figures of the magnetic order that is given, and can change much with that order. The plasma energy and colour can be far off if the moments are false. r²SCAN misplaces the f levels of La, so the transitions from or to them are unreliable.", "The lowest plasmon is taken as the first energy at which ε₁ rises through zero with an ε₂ under 2, or under 5 if that zero is sharp. The strongest peak of energy loss can lie far higher. Over 8 eV ε₁ often grazes zero, so the plasmon can be many eV wide, and another zero could have counted. Its energy hasn't been tested against measurement."], "caution": "The crystal's structure or ground state is in some doubt; see the notes after the results.", "structure": {"cell": {"a": 3.656, "c": 8.156}, "sites": [["La", "1a", 0, 0, 0], ["Sc", "1b", 0, 0, 0.5], ["Mg", "2h", 0.5, 0.5, 0.2857]], "relaxed_in": "r²SCAN", "starting_structure": "a calculated one from the Alexandria database"}, "values": {"unscreened_plasma_energy_of_free_electrons_eV": 3.16, "polarisation_of_plasmon_and_onset": "none, as they are those of the mean ε", "lowest_plasmon_eV": 11.02, "interband_onset_eV": null, "reflectance_percent": {"450 nm": 58, "550 nm": 63, "633 nm": 65, "650 nm": 65}, "permittivity_at_633_nm": {"ε1": -10, "ε2": 19}, "interband_ε2": {"0.5 eV": 55, "0.75 eV": 44, "1 eV": 39, "1.25 eV": 27, "1.5 eV": 24, "2 eV": 18, "3 eV": 6.6, "5 eV": 6.2}, "plasmonic_quality_−ε1/ε2_at_633_nm": 0.54, "colour_CIELAB": {"L*": 84, "a*": 0, "b*": 5, "C*": 5}, "sunlight_absorbed_by_an_opaque_piece_percent": 38, "daylight_through_a_10_nm_film_percent": 29, "width_of_hyperbolic_range_eV": 0.0, "absorption_of_a_small_sphere_in_water_um2_per_um3": {"400 to 700 nm": 25, "700 to 1350 nm": 5.2}, "mean_interband_ε2_from_800_to_2500_nm": 37}, "ground_state": {"method": "r²SCAN", "program": "dft", "energy_above_hull_meV_per_atom": 54, "magnetic_order": "ferrimagnetic"}, "notes_on_the_results": {"notes": ["The free electrons' plasma energy is 3.16 eV (3.1 across c and 3.2 along c). With the transitions between bands, the lowest plasmon lies at 11.02 eV, where the mean ε₁ rises through zero and ε₂, with the free electrons' part, is 0.21.", "Up to 8 eV, the mean ε₂ of the transitions between bands has a local peak of 6.6 at 4.9 eV. It is already over 1 at 0.3 eV, the lowest energy that is looked at, so no onset is given. A clear window, in which it stays under 1 just above the plasmon, is looked for only where the plasmon lies under 5 eV.", "The absorption of a small sphere of it in water has no strong, clear peak between 0.5 and 5 eV, but rises to 80 μm² per μm³ by 5 eV. The sphere's plasmon needs ε₁ near −3.5 and a small ε₂.", "From 4.21 eV to 5.03 eV, ε₁ is negative for one polarisation and positive for another, and that is the widest of several such stretches. But to count as hyperbolic it has to be larger in size than ε₂ in both, and no such range is 0.05 eV wide. Within that stretch it comes nearest at 4.40 eV, where ε is −1.4 + 5.4i across c and 0.98 + 3.8i along c.", "The remaining notes are on the crystal's structure and ground state.", "Another structure of this formula, one built by analogy in space group Fm-3m, lies 8 meV per atom below the crystal.", "DFT often gives a metal weak moments that the real one lacks, so this one's may not be real."]}, "run_times": {"this_property": ["r²SCAN single point with independent-particle optics (4 atoms, 1,960 k-points, 980-point k-mesh for the optics, 70 bands, k·p interpolation between the k-points, spin-polarised): 77 s on 4 vCPUs (AMD EPYC)."]}}